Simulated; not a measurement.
{"formula": "Mg(OH)2", "space_group": "P-3m1", "property": "relaxed structure and ground state", "method": {"name": "SCAN", "program": "VASP 6.6.1", "in_general": "The crystal is relaxed with density functional theory in VASP, a plane-wave PAW code, using SCAN, a meta-GGA functional, with spin. DFT starts from a learned potential's guess (PET-MAD or PET-OMat) where that lies near the starting structure, and from the starting structure too where the guess goes far. A few collinear magnetic orders are tried wherever a moment survives, and the relaxation keeps the starting symmetry unless such an order lowers it. All this is at 0 K, for perfectly ordered crystals, without zero-point energy, spin–orbit coupling, a Hubbard U or long-range dispersion forces. VASP gives the energies, forces and stresses, and our own optimiser moves the atoms and the cell, with the stress corrected for the finite cutoff."}, "structure": {"cell": {"a": 3.129, "c": 4.636}, "sites": [["Mg", "1a", 0, 0, 0], ["O", "2d", "1/3", "2/3", 0.2229], ["H", "2d", "1/3", "2/3", 0.4299]], "relaxed_in": "SCAN", "starting_structure": "a measured one from the Crystallography Open Database", "before_relaxation": {"space_group": "P-3m1", "cell": {"a": 3.142, "c": 4.766}, "sites": [["Mg", "1a", 0, 0, 0], ["O", "2d", "1/3", "2/3", 0.2216], ["H", "2d", "1/3", "2/3", 0.4303]]}}, "values": {"volume_Å3_per_atom": 7.86, "density_g_per_cm3": 2.46, "formation_energy_eV_per_atom": -1.903, "band_gap_eV": 5.19, "least_direct_gap_eV": 5.19, "magnetic_order": "none"}, "measured": ["Measured at an unlisted temperature: a = 3.142 Å and c = 4.766 Å (Neues Jahrbuch für Mineralogie. Monatshefte, page 137, 1967; COD 1000054). The relaxed volume is 3.5% smaller. In the measured cell, the relaxed fractional coordinates put every atom within 0.01 Å of its measured place."], "notes_on_the_results": {"notes": ["Relaxed Mg(OH)₂: space group P-3m1, 5 atoms in the primitive cell, 7.86 Å³ per atom, 2.46 g/cm³", "Neighbours: Mg has 6 O at 2.08 Å [MgO₆ octahedron, angles 83 to 97°]. O has 1 H at 0.96 Å and 3 Mg at 2.08 Å. H has 1 O at 0.96 Å, and faces 3 O at 2.42 Å (O–H···O 132°). The shortest Mg–Mg distance is 3.13 Å.", "The strongest bonds, judged by their lengths, form layers, and the shortest contact between those is H–H at 1.92 Å. Between atoms other than H it is O–O at 3.14 Å.", "Formation energy: −1.903 eV per atom, from hcp Mg (space group P6_3/mmc), O₂ molecules and H₂ molecules.", "Magnetism: no moments survive from a start with parallel spins.", "Band gap (SCAN): 5.19 eV, direct, at Γ."]}, "run_times": {"this_calculation": ["VASP, SCAN single point (5 atoms, 144 k-points, spin-polarised, light settings): 29 s on 4 vCPUs (Intel Xeon).", "The learned potential PET-OMat, finite-difference Hessian to precondition DFT's relaxation, 2 runs (5 atoms): 9 to 10 s each on 4 vCPUs.", "VASP, SCAN relaxation, 2 runs (5 atoms, 3 steps): 51 s (144 k-points) and 90 s (700 k-points) on 4 vCPUs (Intel Xeon).", "VASP, SCAN single point with band energies (5 atoms, 288 k-points, bands at 196 k-points): 76 s on 4 vCPUs (Intel Xeon).", "Together these used 18 vCPU-minutes."]}}